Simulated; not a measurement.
{"formula": "CoNiPt2", "space_group": "Cmmm", "property": "plasma frequency and Fermi velocity", "method": {"name": "r²SCAN", "program": "Our DFT code and BoltzTraP2 26.3.1", "known_error": "In our tests on 28 metals, its plasma frequencies missed the measured ones by 13% in the median and were mostly too high, most of all in the magnets Fe and FeSn, at 1.7 and 2.6 times the measured."}, "notes": ["BoltzTraP2 interpolated the bands from 595 irreducible k-points. The sums over the Fermi surface are at 300 K, without spin–orbit coupling. The plasma frequency is Drude's, unscreened. All electrons are taken to have one mean free path λ, which isn't calculated. Correlations that make electrons heavier are left out.", "These are the figures of the magnetic order that is given, and can change much with that order.", "The remaining notes are on the crystal's structure and ground state.", "r²SCAN puts the magnetic metals Cr, Fe and Co too low in energy beside many of their compounds, so one that has been made can seem unstable, most of all where that element is among its competing phases.", "r²SCAN can give a metal moments that are too large, or that the real one lacks, and can choose the wrong order."], "structure": {"cell": {"a": 5.422, "b": 7.242, "c": 2.709}, "sites": [["Co", "2a", 0, 0, 0], ["Ni", "2b", 0.5, 0, 0], ["Pt", "4f", 0.25, 0.25, 0.5]], "relaxed_in": "r²SCAN", "starting_structure": "a calculated one from the Alexandria database"}, "values": {"plasma_frequency_eV": 6.22, "rms_fermi_velocity_1e5_m_per_s": 5.33, "resistivity_times_mean_free_path_1e-16_ohm_m2": 8.13, "lowest_plasma_frequency_eV": 5.8, "highest_plasma_frequency_eV": 6.85, "resistivity_times_mean_free_path_along_best_axis_1e-16_ohm_m2": 6.15, "resistivity_times_mean_free_path_along_worst_axis_1e-16_ohm_m2": 9.9, "spin_polarisation_of_current_percent": 39}, "ground_state": {"method": "r²SCAN", "program": "our DFT code", "energy_above_hull_meV_per_atom": 3, "magnetic_order": "ferromagnetic"}, "repeats": [{"of": "a sum over the Fermi surface", "report": ["Fermi surface at 300 K, on the structure that our DFT code relaxed, by BoltzTraP2 on VASP's bands in r²SCAN without spin–orbit coupling.", "The plasma frequency is 6.87 eV along c, 5.96 along b and 5.81 along a, with a root mean square of 6.23. The root-mean-square velocity is 5.37 × 10⁵ m/s.", "With one mean free path for all electrons, the resistivity times that path is 6.16 × 10⁻¹⁶ Ω m² along c, 9.60 along b and 9.94 along a, with a harmonic mean of 8.17.", "The mean plasma frequency is 5.19 eV for the majority spin and 3.45 eV for the minority spin, which add in squares. In this sum the two have 0.15 and 0.53 states per eV and atom, with root-mean-square velocities of 9.56 and 3.36 × 10⁵ m/s. With one relaxation time, the current's spin polarisation is 39%, in favour of the majority spin.", "Each run chooses its own uniform k-mesh, which here has 3,744 points, so part of any difference from another run may be the mesh's."], "run_times": {"this_calculation": ["BoltzTraP2, band interpolation and Boltzmann transport, 2 runs (4 atoms): 29 s (14 bands, 595 irreducible k-points) and 30 s (15 bands, 235 irreducible k-points) on 4 vCPUs (AMD EPYC)."]}}], "notes_on_the_results": {"notes": ["The plasma frequency is 6.85 eV along c, 5.97 along b and 5.80 along a, with a root mean square of 6.22.", "The resistivity times λ is 6.15 × 10⁻¹⁶ Ω m² along c, 9.50 along b and 9.90 along a, with a harmonic mean of 8.13.", "The mean plasma frequency is 5.19 eV for the majority spin and 3.44 eV for the minority spin, which add in squares. In these sums the two spins have 0.15 and 0.54 states per eV and atom, with root-mean-square velocities of 9.54 and 3.33 × 10⁵ m/s. With one relaxation time, the current's spin polarisation is 39%, in favour of the majority spin."]}, "run_times": {"this_property": ["Our DFT code, r²SCAN single point with band energies, 3 runs (4 atoms, 4,000 k-points, spin-polarised): from 25 s (bands at 235 k-points) to 39 s (bands at 595 k-points) on 16 vCPUs (Intel Xeon), summing to 1.7 min.", "BoltzTraP2, band interpolation and Boltzmann transport, 2 runs (4 atoms): 23 s (14 bands, 595 irreducible k-points) and 25 s (15 bands, 235 irreducible k-points) on 4 vCPUs (Intel Xeon).", "Together these used 30 vCPU-minutes."]}}